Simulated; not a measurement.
{"formula": "C14H20CoN8O8", "space_group": "P-1", "property": "relaxed structure and formation energy", "method": {"name": "r²SCAN+rVV10", "program": "dft", "known_error": "On molecular and organic crystals with hydrogen in our tests, none with a Hubbard U, it put 14 formation energies 0.1 eV per atom below their measured enthalpies, and made volumes 5% too small, on average. Its competing phases and elements may have used any of our builds. Put on one zero, their energies agreed within 0.13 meV per atom in nine of ten, but about one magnetic run in fifty ended in another state."}, "notes": ["The hull is built from a list of measured and predicted phases of these elements, in the same method. Most of those were relaxed by a learned potential and then loosely by DFT, which in a few left the potential's cell as it was.", "In our tests the cohesive energies of 22 transition metals missed by 0.4 eV per atom on average, and a compound carries its elements' errors in proportion.", "The formation energy leaves out zero-point energy, which matters with so much hydrogen.", "The cohesive energy is relative to free atoms, and not to free molecules.", "An organic compound can lie far above the hull and still keep, since its bonds change only over high barriers.", "The groups are judged by their atoms' distances, and leave out bonds to metals.", "A label such as C1 counts that element's sites, in the structure's order.", "The formation energy is relative to ferromagnetic fcc Co (lower in r²SCAN+rVV10 than its usual form), graphite, O₂ molecules, N₂ molecules and H₂ molecules.", "Our list of phases has no other structure of this formula, so none was compared.", "r²SCAN makes azides too stable beside N₂. In our tests without dispersion, 11 metal azides all came out below their measured formation enthalpies (Gray and Waddington, 1956, Proc. R. Soc. Lond. A 235, 106), by 0.5 to 1.1 eV for each N₃ group. So an azide can seem stable though the real one would release energy by giving off N₂.", "Without a U, the gap in r²SCAN+rVV10 of a compound with moments on an open d shell can be several times too narrow.", "r²SCAN+rVV10 can choose the wrong magnetic order, or give one to a crystal that really has none."], "caution": "Some of these results are doubtful; see the notes after them.", "structure": {"cell": {"a": 7.264, "b": 7.521, "c": 8.484, "alpha": 92.21, "beta": 92.85, "gamma": 93.43}, "sites": [["Co", "1a", 0, 0, 0], ["C", "2i", 0.1953, 0.5826, 0.3296], ["C", "2i", 0.2607, 0.7521, 0.3771], ["C", "2i", 0.3142, 0.4694, 0.259], ["C", "2i", 0.3748, 0.5911, 0.8433], ["C", "2i", 0.4415, 0.3029, 0.7043], ["C", "2i", 0.4972, 0.5268, 0.241], ["C", "2i", 0.5004, 0.9896, 0.4104], ["O", "2i", 0.0339, 0.2738, 0.0118], ["O", "2i", 0.2085, 0.5342, 0.8466], ["O", "2i", 0.2817, 0.9872, 0.0779], ["O", "2i", 0.4443, 0.7357, 0.905], ["N", "2i", 0.0083, 0.0958, 0.3281], ["N", "2i", 0.0872, 0.9851, 0.7709], ["N", "2i", 0.101, 0.1722, 0.4281], ["N", "2i", 0.4396, 0.8052, 0.3605], ["H", "2i", 0.0626, 0.6577, 0.9393], ["H", "2i", 0.052, 0.5418, 0.344], ["H", "2i", 0.0968, 0.3484, 0.9371], ["H", "2i", 0.1749, 0.8499, 0.4273], ["H", "2i", 0.2636, 0.3381, 0.2151], ["H", "2i", 0.3335, 0.896, 0.0092], ["H", "2i", 0.3011, 0.2478, 0.7127], ["H", "2i", 0.3617, 0.0957, 0.0744], ["H", "2i", 0.3621, 0.9841, 0.6331], ["H", "2i", 0.4036, 0.0766, 0.3554]], "relaxed_in": "r²SCAN+rVV10", "before_relaxation": {"source": "a measured one from the Crystallography Open Database", "space_group": "P-1", "cell": {"a": 7.431, "b": 7.751, "c": 8.558, "alpha": 95.46, "beta": 90.59, "gamma": 95.01}, "sites": [["Co", "1a", 0, 0, 0], ["C", "2i", 0.1991, 0.5852, 0.3244], ["C", "2i", 0.2618, 0.7534, 0.3707], ["C", "2i", 0.3178, 0.4722, 0.2577], ["C", "2i", 0.3729, 0.5896, 0.842], ["C", "2i", 0.4437, 0.3011, 0.7073], ["C", "2i", 0.4975, 0.5292, 0.2398], ["C", "2i", 0.4997, 0.9889, 0.4109], ["O", "2i", 0.028, 0.27, 0.0099], ["O", "2i", 0.2128, 0.5289, 0.8504], ["O", "2i", 0.2778, 0.9954, 0.0679], ["O", "2i", 0.4387, 0.7368, 0.896], ["N", "2i", 0.0146, 0.1006, 0.333], ["N", "2i", 0.0817, 0.9778, 0.7658], ["N", "2i", 0.1073, 0.174, 0.4328], ["N", "2i", 0.4379, 0.8067, 0.3559], ["H", "2i", 0.053, 0.666, 0.953], ["H", "2i", 0.0785, 0.547, 0.3375], ["H", "2i", 0.09, 0.323, 0.949], ["H", "2i", 0.1827, 0.8315, 0.4125], ["H", "2i", 0.2766, 0.3576, 0.2249], ["H", "2i", 0.321, 0.918, 0.008], ["H", "2i", 0.3228, 0.2613, 0.7153], ["H", "2i", 0.347, 0.086, 0.069], ["H", "2i", 0.3795, 0.9823, 0.6265], ["H", "2i", 0.4197, 0.0667, 0.3697]]}}, "values": {"formation_energy_eV_per_atom": -0.347, "energy_above_hull_meV_per_atom": 244, "cohesive_energy_eV_per_atom": 4.68, "band_gap_eV": 1.06, "gap_is_direct": false, "least_direct_gap_eV": 1.08, "density_g_per_cm3": 1.75, "volume_Å3_per_atom": 9.05, "magnetic_order": "ferromagnetic", "kind_of_order_is_decided_in_this_method": false, "net_moment_μB_per_formula_unit": 3.0, "covalent_groups_of_non_metals_per_formula_unit": {"C14H12N2O4": 1, "H2O": 4, "N3": 2}, "dimensions_of_bonding": 0, "is_polar": false, "nearest_neighbours_Å": {"O–H": 0.97, "C–H": 1.08, "N–N": 1.17, "C–O": 1.25, "C–N": 1.34, "C–C": 1.37, "Co–O": 2.06}, "neighbours": {"Co": "4 O (2 at 2.06 and 2 at 2.13 Å) and 2 N at 2.08 Å [CoO₄N₂ octahedron]", "C1 and C3": "1 H at 1.08 Å and 2 C at 1.37 to 1.39 Å (C–C–C 119 to 120°)", "C2 and C5": "1 H at 1.08 Å, 1 N at 1.34 to 1.35 Å and 1 C at 1.37 to 1.39 Å (N–C–C 120°)", "C4": "2 O at 1.25 and 1.26 Å (126° apart) and 1 C at 1.51 Å", "C6": "3 C (2 at 1.39 and 1 at 1.51 Å)", "C7": "2 H at 1.09 Å (110° apart), 1 N at 1.47 Å and 1 C at 1.52 Å (N–C–C 109°)", "O1 and O3": "2 H at 0.97 to 0.99 Å (107 to 109° apart) and 1 Co at 2.06 to 2.13 Å", "O2 and O4": "1 C at 1.25 to 1.26 Å", "N1": "2 N at 1.17 and 1.19 Å (178° apart)", "N2": "1 N at 1.19 Å and 1 Co at 2.08 Å (N–N–Co 119°)", "N3": "1 N at 1.17 Å", "N4": "3 C (1 at 1.34, 1 at 1.35 and 1 at 1.47 Å)", "H1 and H6": "1 O at 0.99 Å, facing 1 O at 1.66 to 1.73 Å (O–H···O 174 to 175°)", "H2, H4, H5, H7, H9 and H10": "1 C at 1.08 to 1.09 Å", "H3 and H8": "1 O at 0.97 to 0.98 Å, facing 1 O at 1.79 to 1.84 Å (O–H···O 163 to 165°)"}, "lowest_mixture_of_other_formulas": [{"formula": "NH4CH2O2N", "space_group": "Ibam", "share_of_atoms": 0.719, "formation_energy_eV_per_atom": -0.731, "structure_is_from": "the Materials Project"}, {"formula": "C", "share_of_atoms": 0.209}, {"formula": "Co3O4", "space_group": "Fd-3m", "share_of_atoms": 0.046, "formation_energy_eV_per_atom": -1.409, "structure_is_from": "the Materials Project"}, {"formula": "N2", "space_group": "P4_2/mnm", "share_of_atoms": 0.026, "formation_energy_eV_per_atom": -0.047, "structure_is_from": "the Materials Project"}], "energy_above_that_mixture_meV_per_atom": 244}, "measured": ["Measured at an unlisted temperature: a = 7.431 Å, b = 7.751 Å, c = 8.558 Å, α = 95.46°, β = 90.59° and γ = 95.01° (Wen et al., Acta Crystallographica E, 2010; COD 2228450). The relaxed volume is 5.5% smaller. In the measured cell, the relaxed fractional coordinates put every atom but H within 0.12 Å of its measured place, and every H within 0.24 Å. A measured place of H is often rough, above all where it was found with X-rays, which hardly see H and put it too near the atom that it is bonded to."], "notes_on_the_results": {"notes": ["DFT reaches this structure both by itself and after a learned potential has taken the relaxation's first steps. No distortion of lower symmetry was looked for, except any that an order of spins or orbitals brings, so the crystal may be unstable against one.", "Another state ties with parallel spins, which are shown by convention.", "Its volume ends 6% smaller than in the measured structure from which it began. The calculation leaves out thermal and zero-point expansion.", "The strongest bonds, judged by their lengths, form separate C₁₄H₁₂O₄N₂ and CoO₄N₆H₈ groups, and the shortest contact between those is O–H at 1.66 Å. Between atoms other than H it is O–O at 2.65 Å.", "The magnetic order is undecided, since the lowest states are too close to rank with confidence. The spins lie 7.3 Å or more apart and hardly couple, so they would be paramagnetic at all but the lowest temperatures.", "The band gap runs from the top of the valence bands at the zone-boundary point k = (0.5, 0, −0.5) in the minority spin to the bottom of the conduction bands at Γ in the other. The least direct gap within one spin lies at the zone-boundary point k = (0.5, 0, −0.5). Here k is in the reciprocal axes of the conventional cell."]}, "run_times": {"relaxation_and_ground_state": ["The learned potential PET-OMat, first guess at the structure, which DFT may not use (51 atoms): 29 s on 4 vCPUs (AMD EPYC).", "r²SCAN+rVV10 single point, 15 runs: from 9 s (51 atoms, 16 k-points, light settings) to 2.4 min (51 atoms, 96 k-points, spin-polarised) on 16 vCPUs (Intel Xeon), summing to 7.8 min.", "r²SCAN+rVV10 relaxation, 9 runs (spin-polarised): from 45 s (51 atoms, 48 k-points, 2 steps) to 3.0 min (51 atoms, 48 k-points, 16 steps) on 16 vCPUs (Intel Xeon), summing to 15 min.", "r²SCAN+rVV10 single point with band energies, 2 runs (51 atoms, 96 k-points, spin-polarised): 1.7 min (bands at 31 k-points) and 1.8 min (bands at 106 k-points) on 16 vCPUs (Intel Xeon).", "Together these used 7.0 vCPU-hours."]}}